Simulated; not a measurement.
{"formula": "CoSn(SO4)2", "space_group": "P-1", "property": "electric field gradients and quadrupole couplings", "method": {"name": "r²SCAN+U (U = 2.3 eV on Co)", "program": "dft", "known_error": "In our tests on 74 crystals, none a known magnet or with a U, 83 quadrupole couplings lay typically 10% from the measured ones, but small ones can be far off, and in four salts with nearly degenerate d orbitals Fe's Mössbauer splittings were mostly 1.6 to 3 times too large."}, "notes": ["The gradients are for atoms at rest. Vzz is the tensor's principal value of largest size. A coupling is the size of eQVzz/h, for the isotope's tabulated quadrupole moment Q (Stone, IAEA, INDC(NDS)-0833, 2021). A site's number counts its element's sites in the structure's order.", "Spin–orbit coupling is left out, which can move the gradients at and beside Sn. In our tests it moved some heavy elements' by next to nothing, and Bi's in Bi₂Se₃ by over half.", "The gradients are those of the magnetic state, whose order, uneven filling of the orbitals or slight distortion can give a site a gradient or an asymmetry that the structure's symmetry forbids. Where it makes a site's atoms differ, the largest is given. An NQR line leaves out the hyperfine field of that order, which would split it.", "The remaining notes are on the crystal's structure and ground state.", "The crystal's structure is within 0.1 Å of space group C2/m.", "In our tests on oxides, the gap in r²SCAN with a U missed measured ones by 0.5 eV on average, and was about as often too wide as too narrow.", "r²SCAN+U can choose the wrong magnetic order, or give one to a crystal that really has none.", "With a U, an order of the d orbitals can distort a crystal far more than it really does."], "caution": "Some of these results are doubtful; see the notes after them.", "structure": {"cell": {"a": 4.807, "b": 4.83, "c": 7.403, "alpha": 87.06, "beta": 86.69, "gamma": 65.9}, "sites": [["Co", "1a", 0, 0, 0], ["Sn", "1b", 0, 0, 0.5], ["S", "2i", 0.3674, 0.3687, 0.7787], ["O", "2i", 0.237, 0.7078, 0.7876], ["O", "2i", 0.2472, 0.2459, 0.9327], ["O", "2i", 0.2934, 0.7509, 0.2123], ["O", "2i", 0.2984, 0.2942, 0.6001]], "relaxed_in": "r²SCAN+U (U = 2.3 eV on Co)", "starting_structure": "a calculated one from the Alexandria database"}, "values": {"sites": {"Co": {"Vzz_1e21_V_per_m2": 8.61, "asymmetry": 0.74, "Vzz_axis": "at 56° to its shortest bond (to O)", "isotope": "59Co", "quadrupole_coupling_size_MHz": 87.5, "highest_NQR_line_MHz": 17.6}, "Sn": {"Vzz_1e21_V_per_m2": -7.53, "asymmetry": 0.08}, "S": {"Vzz_1e21_V_per_m2": -0.88, "asymmetry": 0.94, "isotope": "33S", "quadrupole_coupling_size_MHz": 1.47, "highest_NQR_line_MHz": 0.837}, "O1": {"Vzz_1e21_V_per_m2": 13.8, "asymmetry": 0.27, "isotope": "17O", "quadrupole_coupling_size_MHz": 8.55, "highest_NQR_line_MHz": 2.53}, "O2": {"Vzz_1e21_V_per_m2": 14.2, "asymmetry": 0.19, "isotope": "17O", "quadrupole_coupling_size_MHz": 8.77, "highest_NQR_line_MHz": 2.61}, "O3": {"Vzz_1e21_V_per_m2": 13.8, "asymmetry": 0.26, "isotope": "17O", "quadrupole_coupling_size_MHz": 8.53, "highest_NQR_line_MHz": 2.53}, "O4": {"Vzz_1e21_V_per_m2": 13.5, "asymmetry": 0.15, "isotope": "17O", "quadrupole_coupling_size_MHz": 8.35, "highest_NQR_line_MHz": 2.49}}}, "ground_state": {"method": "r²SCAN+U", "program": "dft", "energy_above_hull_meV_per_atom": 49, "magnetic_order": "antiferromagnetic"}, "notes_on_the_results": {"notes": ["By Löwdin's projections, Co's d orbitals hold 7.19 electrons, and dxy + dx²−y² − (dxz + dyz)/2 − dz² is +0.32, with z along the axis of Vzz. These counts move charge from anions to cations, so they compare only between sites with like neighbours, and to about 0.03 electron. A positive imbalance makes Vzz more positive, but uneven p orbitals, which aren't counted, often outweigh it.", "Where the asymmetry is near 1, Vzz's sign and axis say little.", "The remaining notes are on the crystal's structure and ground state.", "The crystal's relaxation began in space group C2/m with 12 atoms in the primitive cell, and didn't keep that symmetry.", "The electrons with a U may settle in several states, and this is the lowest that a search found in this cell."]}, "run_times": {"this_property": ["r²SCAN+U single point with electric field gradients (24 atoms, 128 k-points, spin-polarised): 30 s on 16 vCPUs (AMD EPYC).", "r²SCAN+U single point (24 atoms, 128 k-points, spin-polarised): 52 s on 16 vCPUs (AMD EPYC).", "Together these used 22 vCPU-minutes."]}}